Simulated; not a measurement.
{"formula": "NaBa3BiO6", "space_group": "R-3c", "property": "Seebeck coefficient against doping and temperature", "of": {"carriers": "electrons"}, "method": {"name": "Boltzmann equation at a constant relaxation time, on HSE06's bands with spin–orbit coupling, as our own script fitted them to its levels and r²SCAN's", "program": "The DFT code and BoltzTraP2 26.3.1", "known_error": "In our only tests with gaps over 1 eV in r²SCAN, on three oxides and TiCoSb, whose gaps reach 2.2 eV, it fell short of all 14 measured coefficients, typically by a third."}, "notes": ["BoltzTraP2 interpolated the bands from 51 k-points that symmetry leaves distinct, and misses further points near the edges by about 4 meV.", "Each mass is that of one parabolic band with as many electrons and the same conductivity or Seebeck coefficient.", "The values without an axis are for grains of all orientations side by side.", "While one sign of carrier conducts, the coefficient depends on how the relaxation time changes with energy, and not on its length. The second set of values has scattering in proportion to the density of states, which in doped crystals missed measurements by more, nearly always falling short, and sometimes had the wrong sign.", "The highest power factor is sought among the dopings of 10¹⁷ to 10²¹ per cm³ that give the coefficient the carriers' own sign, and leave the Fermi level within 0.5 eV of the gap.", "Doping only moves the Fermi level in the static crystal's bands, which is crude at 10²¹ per cm³. Phonon drag and polarons are left out, and whether the crystal can be so doped or so heated isn't calculated.", "The remaining notes are on the crystal's structure and ground state.", "The gap in r²SCAN is typically 20 to 30% too narrow, by our tests."], "caution": "Some of these results are doubtful; see the notes after them.", "values": {"net_doping_per_cm3": [1e+18, 1e+19, 1e+20, 1e+21], "seebeck_coefficient_microvolt_per_K": {"300 K": [-416, -225, -76, -16], "600 K": [-508, -313, -137, -31], "900 K": [-564, -368, -182, -49]}, "seebeck_coefficient_with_scattering_by_density_of_states_microvolt_per_K": {"300 K": [-362, -176, -42, 14], "600 K": [-451, -256, -85, 22], "900 K": [-502, -306, -121, 18]}, "seebeck_coefficient_by_axis_microvolt_per_K": {"a": {"300 K": [-416, -225, -76, -18], "600 K": [-510, -314, -138, -34], "900 K": [-567, -370, -185, -52]}, "c": {"300 K": [-416, -224, -75, -11], "600 K": [-506, -311, -134, -23], "900 K": [-560, -363, -177, -40]}}, "conductivity_over_relaxation_time_1e18_per_ohm_m_s": {"300 K": [0.049, 0.48, 4.3, 24], "600 K": [0.044, 0.44, 4.0, 22], "900 K": [0.039, 0.39, 3.6, 20]}, "conductivity_over_relaxation_time_by_axis_1e18_per_ohm_m_s": {"a": {"300 K": [0.049, 0.48, 4.3, 26], "600 K": [0.044, 0.44, 4.0, 24], "900 K": [0.039, 0.39, 3.6, 21]}, "c": {"300 K": [0.049, 0.48, 4.3, 21], "600 K": [0.044, 0.44, 4.0, 19], "900 K": [0.038, 0.38, 3.5, 17]}}, "fermi_level_above_the_conduction_band_bottom_eV": {"300 K": [-0.06, 0.01, 0.13, 0.47], "600 K": [-0.18, -0.05, 0.11, 0.45], "900 K": [-0.32, -0.14, 0.07, 0.41]}, "conductivity_mass_in_electron_masses": {"300 K": [0.58, 0.59, 0.65, 1.2], "600 K": [0.64, 0.64, 0.7, 1.3], "900 K": [0.72, 0.73, 0.79, 1.4]}, "seebeck_mass_in_electron_masses": {"300 K": [0.55, 0.55, 0.57, 0.54], "600 K": [0.56, 0.56, 0.58, 0.52], "900 K": [0.58, 0.58, 0.59, 0.55]}, "highest_power_factor_over_relaxation_time_1e10_W_per_m_K2_s": {"300 K": 2.9, "600 K": 7.5, "900 K": 12}, "doping_at_that_power_factor_per_cm3": {"300 K": 3e+19, "600 K": 9e+19, "900 K": 1e+20}, "seebeck_coefficient_at_that_power_factor_microvolt_per_K": {"300 K": -138, "600 K": -144, "900 K": -155}, "gap_of_these_bands_eV": 3.54}, "structure": {"cell": {"a": 10.432, "c": 12.121}, "sites": [["Na", "6a", 0, 0, 0.25], ["Ba", "18e", 0.3504, 0, 0.25], ["Bi", "6b", 0, 0, 0], ["O", "36f", 0.0214, 0.1753, 0.3972]], "relaxed_in": "r²SCAN", "starting_structure": "a calculated one from the Materials Project"}, "ground_state": {"method": "r²SCAN", "program": "dft", "energy_above_hull_meV_per_atom": 0, "magnetic_order": "none"}, "notes_on_the_results": {"notes": ["The bands are r²SCAN's, corrected by a fit to HSE06's own levels at 48 k-points. Near the edges the fit misses a point that is left out of it by about 14 meV, on average.", "The bands have a gap of 3.54 eV, against a gap of 2.57 eV in r²SCAN with spin–orbit coupling.", "Within 0.3 eV of their bottom, the conduction bands have minima at Γ (one valley). Near the valence band's top the fit misses one of HSE06's own levels by 56 meV."]}, "run_times": {"this_property": ["r²SCAN+SOC single point with band energies, 6 runs (22 atoms, 32 k-points): from 11 s (bands at 8 k-points) to 38 s (bands at 79 k-points) on 16 vCPUs, summing to 2.1 min.", "Gaussian-process model of a hybrid's correction to the bands, 4 runs: 1 to 2 s each on 4 vCPUs (AMD EPYC), summing to 6 s.", "HSE06+SOC single point with band energies, 7 runs (22 atoms, 3×3×3 k-mesh, bands at 6 k-points, light settings): 1.9 to 7.1 min each on 32 vCPUs, summing to 31 min.", "BoltzTraP2, band interpolation and Boltzmann transport (22 atoms, 26 bands, 51 irreducible k-points): 4 s on 4 vCPUs (AMD EPYC).", "BoltzTraP2, band interpolation and search for valleys (22 atoms, 26 bands, 51 irreducible k-points): 2 s on 4 vCPUs (AMD EPYC).", "Together these used 17 vCPU-hours."]}}